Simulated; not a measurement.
{"material": "amorphous SiO₂/largely crystalline HfO₂ with an oxide layer of 75% Sr and 25% Mo", "family": "dipole layers between amorphous silica and largely crystalline hafnia", "design": {"dopant": "Sr", "codopant": "Mo", "share": 25}, "added_cations_1e14_per_cm2": {"Mo": 1.81, "Sr": 5.44}, "method": "Learned potentials made this structure. NEP89 quenched the two films, and PET-MAD relaxed them, and then, with every mass set to 25 u, melted the middle of the stack at 5000 K, held it at 3200 K for 4.5 ps, cooled it to 1400 K in 9 ps and then to 100 K, and relaxed it. r²SCAN at 500 eV (PAW, Γ point, dipole correction) then relaxed it for up to 12 steps, towards 0.12 eV/Å. Atoms tagged 0 stayed where the potentials put them, and those tagged 2 moved as one body. The undoped stacks' and crystalline oxides' values were calculated beforehand in the DFT code, with the same PAW files. A threshold shift is the vacuum step of a blank, which is the same stack with a layer of HfO₂, less this stack's.", "check_against_measurements": "This method missed its check: for six elements, differences between mean shifts were 0.32 V off, where 0.25 was allowed and predicting no change gives 0.44. That supports a large change's direction, and not its size. The other quantities are unchecked. No measured shift was compared for Mo. Measured with Sr alone, in other stacks: the most negative of five caps of unknown dose (Kirsch et al., Applied Physics Letters, 2008), whose shifts were 0.25 to 0.6 V in size (Sivasubramani et al., VLSI Symposium 2007).", "limits": "There is no silicon channel, gate metal or fixed charge, and the layer was put at the interface by hand. The potentials have no explicit long-range electrostatics. PET-MAD's energies favour large dipoles more than r²SCAN's do, so it probably exaggerates differences between layers. The slab's free faces can set its gap. The melt's height is fixed by an assumed volume for each oxide, which the added thickness mostly repeats.", "note": "This is one small glass. Its step scatters from glass to glass by 0.6 to 1.2 V, depending on the layer, so only the mean of many is a prediction. A state's shares are as the DFT code divides it among the atoms, and another division would give other shares.", "zero_of_the_shifts": "The blank only adds HfO₂ to HfO₂, which should shift nothing, yet its vacuum step lies 0.26 ± 0.05 V from that of the stack with no layer, for an unknown cause. So the zero of these shifts is unsure by about that much, and those from the blank were mostly more negative than the measured ones.", "threshold_shift_of_all_cells_V": {"mean": -0.851, "standard_error": 0.081, "cells": 127, "mean_from_the_stack_with_no_layer": -0.588}, "r2SCAN": {"vacuum_step_hafnia_less_silica_eV": -1.465, "slab_gap_eV": 2.187, "highest_filled_state_shares": {"O": 0.93, "Si": 0.04, "Hf": 0.0, "Sr": 0.03, "Mo": 0.0}, "lowest_empty_state_shares": {"O": 0.36, "Si": 0.0, "Hf": 0.03, "Sr": 0.01, "Mo": 0.6}, "threshold_shift_V": 0.198, "largest_force_left_eV_per_angstrom": 0.096, "dopants": {"Mo": {"effective_coordination_number": 4.64, "oxygen_bond_angstrom": 1.848, "share_of_its_oxygens_on_Si": 0.2, "share_of_its_oxygens_on_Hf": 0.7}, "Sr": {"effective_coordination_number": 5.66, "oxygen_bond_angstrom": 2.563, "share_of_its_oxygens_on_Si": 0.44, "share_of_its_oxygens_on_Hf": 0.56}}, "Si_O_Si_bridges": 43, "oxygens_on_one_Si": 10, "O_O_bonds": 0}, "structure_from_the_learned_potentials": {"cell_angstrom": [10.5, 10.5, 30.0], "elements": "O O Si O O O O O O Si Si O Si Si Si O O O Si O O O Si O O O Si Si O O Si O O O Si O Si O O Si O O O O O Si O Si O Si Si O O Si Si Si O O O O O Si O O O O Si Si O O O O Hf O O Hf Hf O O Hf O O O Hf O O O O O O O O O Hf O O O Hf Hf O O Hf O Hf O O Hf O Hf O Hf O O O Hf O Hf Hf O O O O O Hf Hf O Hf Hf Hf Hf O O O O O O Hf O O O O Hf O O Sr Sr O O Sr O Mo O O Mo O O O O Sr O Sr O O Sr", "tags": "01111011100000101111101111100001011011100010001001100011011011101101010121122121111122211211222211222111122221212111122222112112111111221122222211111111111111111111", "positions_angstrom": [[4.499, 5.243, 8.297], [9.884, 3.284, 9.747], [5.981, 3.265, 11.82], [6.7, 7.508, 12.641], [2.176, 0.602, 11.973], [5.368, 9.921, 8.127], [7.501, 2.246, 15.384], [0.755, 10.11, 9.956], [8.838, 5.878, 11.365], [0.792, 3.009, 8.947], [7.914, 2.068, 6.673], [8.447, 5.785, 8.806], [2.76, 0.124, 5.933], [0.438, 2.083, 6.162], [8.704, 6.802, 10.039], [2.792, 8.955, 5.519], [0.78, 5.568, 12.182], [10.061, 7.716, 9.937], [2.368, 8.09, 13.036], [7.457, 7.838, 10.146], [2.979, 6.574, 12.932], [0.823, 3.657, 5.778], [6.18, 7.833, 11.177], [6.237, 0.998, 10.088], [1.528, 8.285, 11.684], [9.654, 9.313, 12.004], [9.059, 2.862, 11.065], [3.788, 9.513, 8.32], [1.086, 4.467, 8.228], [6.609, 2.054, 5.668], [2.963, 7.455, 6.35], [5.135, 6.711, 10.54], [4.731, 3.863, 6.043], [9.189, 5.641, 13.989], [4.46, 5.32, 9.966], [4.02, 1.155, 5.514], [2.368, 5.203, 12.187], [1.591, 8.436, 14.417], [5.368, 1.701, 12.247], [8.201, 5.135, 7.349], [9.337, 1.757, 5.92], [6.716, 5.608, 6.78], [9.719, 3.582, 12.378], [8.079, 3.522, 7.377], [2.84, 0.066, 7.552], [6.01, 0.874, 8.542], [5.209, 4.009, 10.589], [5.057, 2.26, 6.2], [9.622, 5.495, 6.579], [9.737, 5.23, 12.562], [5.951, 0.319, 11.511], [3.342, 8.028, 7.827], [1.396, 0.926, 5.472], [5.08, 5.308, 6.768], [2.079, 0.532, 10.397], [8.495, 1.003, 15.297], [7.493, 1.018, 7.864], [9.432, 1.297, 11.272], [5.92, 4.057, 13.204], [1.676, 6.366, 6.367], [2.962, 5.26, 10.644], [8.892, 0.218, 12.322], [7.485, 3.086, 11.173], [4.261, 6.503, 5.969], [3.341, 10.115, 9.805], [7.751, 10.069, 15.611], [0.707, 5.04, 6.716], [0.269, 8.862, 10.84], [0.707, 1.94, 7.744], [1.815, 2.147, 9.914], [5.08, 1.998, 7.813], [7.318, 0.004, 12.331], [9.058, 4.753, 22.989], [5.617, 10.333, 20.838], [10.141, 7.412, 16.235], [3.807, 2.167, 24.094], [7.307, 2.168, 24.096], [9.724, 4.865, 17.053], [5.556, 6.116, 24.469], [2.136, 9.005, 18.888], [2.029, 9.839, 20.804], [7.592, 4.165, 18.751], [2.108, 5.56, 20.948], [0.245, 6.213, 20.44], [0.303, 8.89, 22.713], [9.06, 3.311, 24.518], [3.806, 8.889, 22.71], [9.089, 2.186, 20.232], [9.268, 0.721, 13.807], [3.811, 6.168, 22.51], [8.99, 10.017, 20.851], [0.493, 10.294, 18.636], [7.301, 8.888, 22.711], [9.051, 10.002, 22.996], [7.305, 6.169, 22.51], [9.052, 0.868, 24.468], [4.299, 2.395, 19.577], [9.499, 3.679, 18.983], [5.554, 10.006, 22.999], [7.311, 3.639, 22.702], [2.056, 3.309, 24.512], [0.103, 0.898, 20.296], [2.569, 2.362, 17.121], [6.235, 9.011, 16.484], [9.198, 4.905, 20.73], [0.307, 6.17, 22.509], [5.559, 4.756, 22.987], [5.556, 0.871, 24.475], [0.304, 7.412, 24.099], [4.942, 4.866, 15.93], [3.805, 7.414, 24.099], [5.841, 7.452, 20.61], [9.051, 8.557, 24.523], [6.827, 9.285, 18.34], [1.121, 0.932, 17.021], [0.709, 4.824, 19.035], [7.119, 5.855, 19.934], [0.305, 2.166, 24.092], [2.055, 6.114, 24.465], [3.809, 3.638, 22.7], [2.055, 0.867, 24.466], [0.303, 0.919, 22.509], [3.401, 7.48, 19.022], [7.232, 8.949, 20.228], [7.302, 7.413, 24.1], [5.887, 6.242, 18.366], [2.501, 3.206, 18.898], [2.055, 10.001, 22.994], [4.267, 6.114, 17.26], [4.076, 6.19, 20.384], [3.576, 4.911, 18.782], [0.61, 7.386, 18.787], [2.015, 5.963, 16.642], [1.969, 9.393, 16.792], [3.813, 0.919, 22.511], [2.055, 8.556, 24.521], [3.747, 0.708, 20.377], [4.206, 7.98, 16.197], [7.302, 0.919, 22.512], [0.307, 3.639, 22.698], [5.552, 8.56, 24.528], [2.059, 4.753, 22.987], [9.055, 6.116, 24.467], [5.558, 3.313, 24.514], [8.663, 8.004, 14.16], [7.577, 4.694, 15.812], [8.52, 7.321, 19.997], [3.508, 10.354, 18.633], [4.706, 2.597, 14.796], [4.757, 10.342, 15.58], [3.13, 9.509, 15.289], [1.939, 1.933, 20.435], [0.421, 2.294, 18.454], [0.396, 6.258, 17.235], [3.714, 8.958, 13.519], [2.311, 0.628, 15.062], [2.72, 3.918, 13.06], [5.591, 4.794, 20.874], [5.175, 6.339, 13.951], [9.92, 1.223, 16.099], [1.118, 2.095, 13.295], [5.419, 9.312, 11.22], [6.861, 7.372, 15.682], [6.666, 2.36, 20.447]]}, "structure_after_r2SCAN": {"cell_angstrom": [10.5, 10.5, 30.0], "elements": "O O Si O O O O O O Si Si O Si Si Si O O O Si O O O Si O O O Si Si O O Si O O O Si O Si O O Si O O O O O Si O Si O Si Si O O Si Si Si O O O O O Si O O O O Si Si O O O O Hf O O Hf Hf O O Hf O O O Hf O O O O O O O O O Hf O O O Hf Hf O O Hf O Hf O O Hf O Hf O Hf O O O Hf O Hf Hf O O O O O Hf Hf O Hf Hf Hf Hf O O O O O O Hf O O O O Hf O O Sr Sr O O Sr O Mo O O Mo O O O O Sr O Sr O O Sr", "tags": "01111011100000101111101111100001011011100010001001100011011011101101010121122121111122211211222211222111122221212111122222112112111111221122222211111111111111111111", "positions_angstrom": [[4.499, 5.243, 8.297], [9.884, 3.277, 9.725], [6.039, 3.157, 11.785], [6.807, 7.462, 12.635], [2.15, 0.551, 11.952], [5.368, 9.921, 8.127], [7.691, 2.118, 15.343], [0.817, 10.044, 9.892], [8.941, 5.834, 11.35], [0.792, 3.009, 8.947], [7.914, 2.068, 6.673], [8.447, 5.785, 8.806], [2.76, 0.124, 5.933], [0.438, 2.083, 6.162], [8.79, 6.766, 10.03], [2.792, 8.955, 5.519], [0.88, 5.455, 12.137], [10.166, 7.633, 9.881], [2.518, 7.995, 12.94], [7.565, 7.822, 10.158], [3.101, 6.47, 12.87], [0.823, 3.657, 5.778], [6.28, 7.768, 11.17], [6.261, 0.958, 10.082], [1.644, 8.196, 11.609], [9.756, 9.216, 11.935], [9.106, 2.775, 11.037], [3.788, 9.513, 8.32], [1.086, 4.467, 8.228], [6.609, 2.054, 5.668], [2.963, 7.455, 6.35], [5.26, 6.603, 10.56], [4.731, 3.863, 6.043], [9.32, 5.527, 13.954], [4.537, 5.248, 9.955], [4.02, 1.155, 5.514], [2.47, 5.107, 12.146], [1.773, 8.312, 14.344], [5.438, 1.597, 12.244], [8.201, 5.135, 7.349], [9.337, 1.757, 5.92], [6.716, 5.608, 6.78], [9.784, 3.484, 12.344], [8.079, 3.522, 7.377], [2.84, 0.066, 7.552], [6.01, 0.874, 8.542], [5.27, 3.911, 10.554], [5.057, 2.26, 6.2], [9.622, 5.495, 6.579], [9.839, 5.131, 12.515], [6.025, 0.23, 11.486], [3.342, 8.028, 7.827], [1.396, 0.926, 5.472], [5.08, 5.308, 6.768], [2.088, 0.518, 10.375], [8.66, 0.859, 15.227], [7.493, 1.018, 7.864], [9.493, 1.21, 11.184], [6.019, 3.943, 13.168], [1.676, 6.366, 6.367], [3.038, 5.186, 10.605], [8.994, 0.121, 12.24], [7.539, 2.99, 11.147], [4.261, 6.503, 5.969], [3.378, 10.128, 9.806], [7.915, 9.931, 15.535], [0.707, 5.04, 6.716], [0.377, 8.782, 10.778], [0.707, 1.94, 7.744], [1.814, 2.135, 9.911], [5.08, 1.998, 7.813], [7.416, -0.08, 12.264], [9.32, 4.583, 22.865], [5.878, 10.165, 20.724], [10.38, 7.184, 16.099], [4.069, 1.997, 23.971], [7.569, 1.998, 23.973], [9.988, 4.642, 16.929], [5.818, 5.946, 24.346], [2.385, 8.826, 18.765], [2.291, 9.645, 20.679], [7.848, 3.992, 18.624], [2.364, 5.338, 20.829], [0.503, 6.025, 20.318], [0.565, 8.72, 22.589], [9.321, 3.141, 24.395], [4.068, 8.719, 22.586], [9.341, 2.022, 20.12], [9.394, 0.611, 13.722], [4.073, 5.998, 22.387], [9.254, 9.848, 20.728], [0.744, 10.112, 18.53], [7.563, 8.718, 22.588], [9.313, 9.832, 22.872], [7.567, 5.999, 22.387], [9.314, 0.698, 24.345], [4.552, 2.188, 19.424], [9.751, 3.501, 18.853], [5.816, 9.836, 22.875], [7.573, 3.469, 22.579], [2.318, 3.139, 24.388], [0.342, 0.719, 20.18], [2.815, 2.165, 17.011], [6.4, 8.843, 16.398], [9.45, 4.736, 20.608], [0.569, 6.0, 22.386], [5.821, 4.586, 22.864], [5.817, 0.701, 24.352], [0.565, 7.242, 23.975], [5.156, 4.695, 15.857], [4.067, 7.244, 23.975], [6.106, 7.274, 20.495], [9.313, 8.387, 24.4], [7.042, 9.113, 18.238], [1.328, 0.748, 16.903], [0.958, 4.649, 18.914], [7.375, 5.682, 19.822], [0.567, 1.996, 23.969], [2.316, 5.944, 24.342], [4.071, 3.468, 22.577], [2.317, 0.697, 24.342], [0.565, 0.749, 22.386], [3.621, 7.275, 18.922], [7.483, 8.774, 20.111], [7.563, 7.243, 23.976], [6.099, 6.057, 18.27], [2.756, 3.009, 18.78], [2.316, 9.831, 22.87], [4.474, 5.943, 17.162], [4.335, 5.992, 20.259], [3.82, 4.711, 18.667], [0.864, 7.186, 18.653], [2.262, 5.742, 16.51], [2.183, 9.236, 16.698], [4.074, 0.749, 22.388], [2.316, 8.386, 24.398], [4.004, 0.512, 20.249], [4.39, 7.81, 16.082], [7.564, 0.749, 22.389], [0.569, 3.469, 22.575], [5.814, 8.39, 24.404], [2.32, 4.583, 22.864], [9.317, 5.946, 24.344], [5.819, 3.143, 24.39], [8.828, 7.895, 14.105], [7.764, 4.593, 15.782], [8.767, 7.149, 19.859], [3.822, 10.108, 18.524], [4.907, 2.413, 14.824], [4.954, 10.174, 15.47], [3.322, 9.367, 15.179], [2.197, 1.739, 20.311], [0.668, 2.109, 18.341], [0.646, 6.051, 17.112], [3.865, 8.872, 13.377], [2.487, 0.484, 14.977], [2.828, 3.824, 13.011], [5.852, 4.604, 20.746], [5.32, 6.183, 13.873], [10.105, 1.044, 16.01], [1.217, 2.049, 13.346], [5.495, 9.229, 11.172], [7.043, 7.215, 15.614], [6.921, 2.178, 20.316]]}, "run_times": ["melt and quench of 2 cells with the learned potential PET-MAD, 64 runs (164 atoms): 2,013 to 4,847 s each on 4 vCPUs (AMD EPYC, Intel Xeon).", "r²SCAN relaxation, 128 runs (164 atoms): 104 to 1,006 s each on 16 vCPUs (AMD EPYC, Intel Xeon).", "HSE06 single point, 4 runs (164 atoms): 482 to 941 s each on 16 vCPUs (AMD EPYC, Intel Xeon)."]}